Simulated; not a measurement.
{"formula": "Co2FeSi", "space_group": "Fm-3m", "property": "relaxed structure and ground state", "method": {"name": "revPBE", "program": "dft", "in_general": "The crystal is relaxed with density functional theory in a plane-wave PAW code, using revPBE, a GGA functional, with spin. DFT starts from a learned potential's guess (PET-MAD or PET-OMat) where that lies near the starting structure, and from the starting structure too where the guess goes far. A few collinear magnetic orders are tried wherever a moment survives, and the relaxation keeps the starting symmetry unless such an order lowers it. All this is at 0 K, for perfectly ordered crystals, without zero-point energy, spin–orbit coupling, a Hubbard U or long-range dispersion forces."}, "structure": {"cell": {"a": 5.66}, "sites": [["Co", "8c", 0.25, 0.25, 0.25], ["Fe", "4a", 0, 0, 0], ["Si", "4b", 0.5, 0.5, 0.5]], "relaxed_in": "revPBE", "starting_structure": "a calculated one from the Materials Project", "before_relaxation": {"space_group": "Fm-3m", "cell": {"a": 5.599}, "sites": [["Co", "8c", 0.25, 0.25, 0.25], ["Fe", "4a", 0, 0, 0], ["Si", "4b", 0.5, 0.5, 0.5]]}}, "values": {"volume_Å3_per_atom": 11.33, "density_g_per_cm3": 7.39, "formation_energy_eV_per_atom": -0.345, "band_gap_eV": 0.0, "magnetic_order": "ferromagnetic", "net_spin_moment_μB_per_formula_unit": 5.58, "largest_atomic_spin_moment_μB": 2.84}, "notes_on_the_results": {"notes": ["Relaxed Co₂FeSi: space group Fm-3m, 4 atoms in the primitive cell, 11.33 Å³ per atom, 7.39 g/cm³", "Neighbours: Co has 4 Fe at 2.45 Å, 4 Si at 2.45 Å and 6 Co at 2.83 Å. Fe has 8 Co at 2.45 Å and 6 Si at 2.83 Å. Si has 8 Co at 2.45 Å and 6 Fe at 2.83 Å.", "Formation energy: −0.345 eV per atom, from ferromagnetic hcp Co (space group P6_3/mmc), ferromagnetic bcc Fe (space group Im-3m) and Si (space group Fd-3m).", "Magnetism: ferromagnetic, with a net moment of 5.58 μB per formula unit (μ₀M = 1.435 T). The moments within atomic spheres, whose radii are about 0.4 of each atom's shortest bond and so grow with it, are Co 1.40, Fe 2.84 μB.", "This is the lowest state found from nine collinear starts. On the structure relaxed from parallel spins, rougher runs with fewer k-points give the states these energies in meV per Co or Fe atom, by the share of pairs that are opposed: parallel, 0; 1/4 of Co–Fe at 2.45 Å and 1/3 of Co–Co at 2.83 Å (1.1 μB on Co), +88; 1/4 of Co–Fe at 2.45 Å and half of Co–Co at 2.83 Å (1.0 μB on Co), +101. With each relaxed and with the full k-points, the best other state of short period lies 94 meV per Co or Fe atom higher. An order that turns over less often, as with two layers up and two down, or unevenly, as with one spin in four, lies closer to parallel spins, at +79 meV per Co or Fe atom with the full k-points, but isn't counted as the best other state. The list leaves out further states, from +145 up.", "Band gap (revPBE): none, so it is a metal. The density of states at the Fermi level, averaged over about 0.1 eV, is 0.64 per eV per atom. Its spin polarisation is 44%, in favour of the minority spin."]}, "run_times": {"this_calculation": ["revPBE single point, 9 runs: from 4 s (4 atoms, 6×6×6 k-mesh, spin-polarised) to 62 s (16 atoms, 256 k-points, spin-polarised, light settings) on 4 vCPUs, summing to 2.2 min.", "revPBE single point (16 atoms, 500 k-points, spin-polarised): 15 s on 16 vCPUs (Intel Xeon).", "revPBE relaxation, 2 runs (4 atoms, spin-polarised, 5 steps): 8 s (1,024 k-points) and 20 s (17×17×17 k-mesh) on 4 vCPUs (AMD EPYC).", "revPBE relaxation, 3 runs (spin-polarised, 7 steps): from 5 s (8 atoms, 500 k-points) to 26 s (16 atoms, 210 k-points) on 16 vCPUs (AMD EPYC), summing to 38 s.", "revPBE single point, 3 runs (spin-polarised, light settings): from 6 s (4 atoms, 9×9×9 k-mesh) to 22 s (8 atoms, 512 k-points) on 4 vCPUs (AMD EPYC), summing to 35 s.", "revPBE single point with band energies (4 atoms, 17×17×17 k-mesh, bands at 145 k-points, spin-polarised): 16 s on 4 vCPUs (Intel Xeon).", "Together these used 28 vCPU-minutes."]}}